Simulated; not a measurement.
{"formula": "Na2ZrBr6", "space_group": "R-3", "property": "band gap", "method": {"name": "HSE06, without phonons or spin–orbit coupling, but for the values that name the coupling", "program": "dft", "known_error": "In our tests on 150 semiconductors to which it gave 1 to 4 eV, HSE06 missed the measured gap by 0.3 eV on average, and was up to about 1 eV too narrow in ionic ones."}, "notes": ["The change that spin–orbit coupling makes to the gap is from HSE06 made self-consistent with it.", "In our tests on 16 gaps under 4 eV, HSE06 with the coupling was 0.2 eV narrower than measured on average, and it can be 1 eV narrower in an ionic crystal.", "Coordinates of k are in the reciprocal axes of the conventional cell."], "values": {"band_gap_eV": 3.85, "gap_type": "indirect", "valence_top_at": "Γ", "conduction_bottom_at": "zone-boundary point k = (0.5, 0, 0.5)", "least_direct_gap_eV": 3.89, "least_direct_gap_at": "Γ", "band_gap_with_spin_orbit_eV": 3.72, "least_direct_gap_with_spin_orbit_eV": 3.76}, "structure": {"cell": {"a": 7.1, "c": 18.47}, "sites": [["Na", "6c", 0, 0, 0.3263], ["Zr", "3a", 0, 0, 0], ["Br", "18f", 0.014, 0.309, 0.0834]], "relaxed_in": "r²SCAN+rVV10", "starting_structure": "a calculated one, made by putting other elements into a structure from the Materials Project or the Crystallography Open Database and relaxing it with the learned potential PET-OMat"}, "ground_state": {"method": "r²SCAN+rVV10", "program": "dft", "energy_above_hull_meV_per_atom": 0, "band_gap_eV": 3.11, "magnetic_order": "none"}, "run_times": {"this_property": ["HSE06 single point with band energies (9 atoms, 25 k-points, bands at 3 k-points): 11 s on 16 vCPUs (AMD EPYC).", "r²SCAN+SOC single point with band energies (9 atoms, 3×3×3 k-mesh, with a search for the band edges over many further k-points): 8 s on 16 vCPUs (Intel Xeon).", "HSE06+SOC single point with band energies (9 atoms, 25 k-points, bands at 1 k-point): 55 s on 16 vCPUs (Intel Xeon).", "r²SCAN single point, 2 runs (9 atoms): 7 s (50 k-points) and 12 s (162 k-points) on 4 vCPUs (Intel Xeon).", "r²SCAN single point with band energies, 2 runs (9 atoms, 50 k-points): 9 s (bands at 10 k-points) and 14 s (bands at 41 k-points) on 4 vCPUs (Intel Xeon).", "Together these used 23 vCPU-minutes."]}}